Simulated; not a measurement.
{"series": "Loss of L from Fe(CO)4L as a neutral molecule, in the gas", "what_changes": "the ligand L", "about": "These values are gathered from the members' own records, and the series may have further members that aren't given here. A pair of members is compared in the methods that have both. The methods disagree on it if two put it in opposite orders, each by more than any stated margin, and it's otherwise too close to tell if one is within that margin. Signs are counted likewise. A percentage is null where the mean size is within the margin. Agreement between methods doesn't show that they're right.", "quantities": [{"quantity": "the reaction's enthalpy at 298 K, in kJ/mol", "methods_and_checks": ["Single points, in Gaussian bases, on PBE0-D3(BJ) structures, with shared vibrational and spin–orbit terms. CCSD(T) is in a triple-zeta basis, with MP2's correction to quadruple zeta. A member may never have been made. The check that follows covers only the members that are marked as within it. On 25 measured binding enthalpies of neutral ligands (mostly CO on transition metals, and amines and ethers on group 13), ωB97M-V is off by a mean of 13 kJ/mol (12%), and misses the marks that were set beforehand."], "members": [{"member": "Fe(C2H4)(CO)4 (L = C2H4, ethylene)", "note": "It's within the check. ωB97M-V's reaction energy is 48 kJ/mol below CCSD(T)'s 172 (both electronic), so the main value is unsure. The methods disagree on the spin of Fe(CO)4: the singlet is lower in ωB97M(2). Every value is for the triplet. CCSD(T) is unsure for Fe(C2H4)(CO)4, whose T1 diagnostic is 0.043. CCSD(T) is unsure for Fe(CO)4, whose T1 diagnostic is 0.046. Its own record has more doubts.", "ωB97M-V": 112.8, "PBE0-D3(BJ)": 116.4, "r²SCAN-D4": 135.5, "ωB97M(2)": 220.6, "CCSD(T)": 161.2}, {"member": "Fe(vtms)(CO)4 (L = vtms, vinyltrimethylsilane)", "note": "It's within the check. ωB97M-V's reaction energy is 54 kJ/mol below CCSD(T)'s 178 (both electronic), so the main value is unsure. The methods disagree on the spin of Fe(CO)4: the singlet is lower in ωB97M(2). Every value is for the triplet. CCSD(T) is unsure for Fe(CO)4, whose T1 diagnostic is 0.046. Its own record has more doubts.", "ωB97M-V": 113.7, "PBE0-D3(BJ)": 116.1, "r²SCAN-D4": 135.7, "ωB97M(2)": 228.0, "CCSD(T)": 167.4}, {"member": "Fe(C2Me2)(CO)4 (L = C2Me2, 2-butyne)", "note": "It's within the check. ωB97M-V's reaction energy is 49 kJ/mol below CCSD(T)'s 157 (both electronic), so the main value is unsure. The methods disagree on the spin of Fe(CO)4: the singlet is lower in ωB97M(2). Every value is for the triplet. CCSD(T) is unsure for Fe(CO)4, whose T1 diagnostic is 0.046. Its own record has more doubts.", "ωB97M-V": 99.6, "PBE0-D3(BJ)": 103.9, "r²SCAN-D4": 122.6, "ωB97M(2)": 202.9, "CCSD(T)": 148.5}, {"member": "Fe(CO)5 (L = CO, carbonyl)", "note": "It's within the check. ωB97M-V's reaction energy is 54 kJ/mol below CCSD(T)'s 199 (both electronic), so the main value is unsure. The methods disagree on the spin of Fe(CO)4: the singlet is lower in ωB97M(2). Every value is for the triplet. The DFT code warned of Fe(CO)5 in CCSD(T) (failed full ci check), so that method's value is less sure. CCSD(T) is unsure for Fe(CO)4, whose T1 diagnostic is 0.046. Its own record has more doubts.", "ωB97M-V": 134.1, "PBE0-D3(BJ)": 157.1, "r²SCAN-D4": 182.1, "ωB97M(2)": 254.5, "CCSD(T)": 188.2}, {"member": "Fe(CO)4(N2) (L = N2, dinitrogen)", "note": "It's within the check. ωB97M-V's reaction energy is 45 kJ/mol below CCSD(T)'s 92 (both electronic), so the main value is unsure. The methods disagree on the spin of Fe(CO)4: the singlet is lower in ωB97M(2). Every value is for the triplet. The DFT code warned of Fe(CO)4(N2) in CCSD(T) (failed full ci check), so that method's value is less sure. CCSD(T) is unsure for Fe(CO)4, whose T1 diagnostic is 0.046. Its own record has more doubts.", "ωB97M-V": 37.9, "PBE0-D3(BJ)": 50.2, "r²SCAN-D4": 72.4, "ωB97M(2)": 133.2, "CCSD(T)": 83.0}, {"member": "Fe(CO)4(CNMe) (L = CNMe, methyl isocyanide)", "note": "It's within the check. ωB97M-V's reaction energy is 58 kJ/mol below CCSD(T)'s 224 (both electronic), so the main value is unsure. The methods disagree on the spin of Fe(CO)4: the singlet is lower in ωB97M(2). Every value is for the triplet. CCSD(T) is unsure for Fe(CO)4, whose T1 diagnostic is 0.046. Its own record has more doubts.", "ωB97M-V": 154.7, "PBE0-D3(BJ)": 176.6, "r²SCAN-D4": 198.4, "ωB97M(2)": 278.9, "CCSD(T)": 212.7}, {"member": "Fe(CO)4(PF3) (L = PF3, trifluorophosphine)", "note": "It's within the check. ωB97M-V's reaction energy is 53 kJ/mol below CCSD(T)'s 203 (both electronic), so the main value is unsure. The methods disagree on the spin of Fe(CO)4: the singlet is lower in ωB97M(2). Every value is for the triplet. CCSD(T) is unsure for Fe(CO)4, whose T1 diagnostic is 0.046. Its own record has more doubts.", "ωB97M-V": 139.2, "PBE0-D3(BJ)": 151.8, "r²SCAN-D4": 170.3, "ωB97M(2)": 254.7, "CCSD(T)": 192.2}, {"member": "Fe(CO)4(PH3) (L = PH3, phosphine)", "note": "It's within the check. ωB97M-V's reaction energy is 53 kJ/mol below CCSD(T)'s 182 (both electronic), so the main value is unsure. The methods disagree on the spin of Fe(CO)4: the singlet is lower in ωB97M(2). Every value is for the triplet. The DFT code warned of Fe(CO)4(PH3) in CCSD(T) (failed full ci check), so that method's value is less sure. CCSD(T) is unsure for Fe(CO)4, whose T1 diagnostic is 0.046. Its own record has more doubts.", "ωB97M-V": 115.6, "PBE0-D3(BJ)": 131.8, "r²SCAN-D4": 149.2, "ωB97M(2)": 243.9, "CCSD(T)": 168.4}, {"member": "Fe(CO)4(PMe3) (L = PMe3, trimethylphosphine)", "note": "It's within the check. ωB97M-V's reaction energy is 58 kJ/mol below CCSD(T)'s 254 (both electronic), so the main value is unsure. The methods disagree on the spin of Fe(CO)4: the singlet is lower in ωB97M(2). Every value is for the triplet. The DFT code warned of Fe(CO)4(PMe3) in CCSD(T) (failed full ci check), so that method's value is less sure. CCSD(T) is unsure for Fe(CO)4, whose T1 diagnostic is 0.046. Its own record has more doubts.", "ωB97M-V": 184.0, "PBE0-D3(BJ)": 204.3, "r²SCAN-D4": 226.4, "ωB97M(2)": 324.1, "CCSD(T)": 242.4}, {"member": "Fe(CO)4(PEt3) (L = PEt3, triethylphosphine)", "note": "It's within the check. ωB97M-V's reaction energy is 59 kJ/mol below CCSD(T)'s 266 (both electronic), so the main value is unsure. The methods disagree on the spin of Fe(CO)4: the singlet is lower in ωB97M(2). Every value is for the triplet. CCSD(T) is unsure for Fe(CO)4, whose T1 diagnostic is 0.046. Its own record has more doubts.", "ωB97M-V": 194.8, "PBE0-D3(BJ)": 213.8, "r²SCAN-D4": 235.2, "ωB97M(2)": 336.1, "CCSD(T)": 253.7}, {"member": "Fe(CO)4(NH3) (L = NH3, ammine)", "note": "It's within the check. ωB97M-V's reaction energy is 41 kJ/mol below CCSD(T)'s 144 (both electronic), so the main value is unsure. The methods disagree on the spin of Fe(CO)4: the singlet is lower in ωB97M(2). Every value is for the triplet. The DFT code warned of Fe(CO)4(NH3) in CCSD(T) (failed full ci check), so that method's value is less sure. CCSD(T) is unsure for Fe(CO)4, whose T1 diagnostic is 0.046. Its own record has more doubts.", "ωB97M-V": 88.7, "PBE0-D3(BJ)": 92.4, "r²SCAN-D4": 111.1, "ωB97M(2)": 177.3, "CCSD(T)": 130.2}, {"member": "Fe(CO)4(NMe3) (L = NMe3, trimethylamine)", "note": "It's within the check. ωB97M-V's reaction energy is 52 kJ/mol below CCSD(T)'s 168 (both electronic), so the main value is unsure. The methods disagree on the spin of Fe(CO)4: the singlet is lower in ωB97M(2). Every value is for the triplet. CCSD(T) is unsure for Fe(CO)4, whose T1 diagnostic is 0.046. Its own record has more doubts.", "ωB97M-V": 102.9, "PBE0-D3(BJ)": 100.1, "r²SCAN-D4": 123.6, "ωB97M(2)": 201.4, "CCSD(T)": 155.4}, {"member": "Fe(CO)4(py) (L = py, pyridine)", "note": "It's within the check. ωB97M-V's reaction energy is 50 kJ/mol below CCSD(T)'s 162 (both electronic), so the main value is unsure. The methods disagree on the spin of Fe(CO)4: the singlet is lower in ωB97M(2). Every value is for the triplet. CCSD(T) is unsure for Fe(CO)4, whose T1 diagnostic is 0.046. Its own record has more doubts.", "ωB97M-V": 101.7, "PBE0-D3(BJ)": 105.9, "r²SCAN-D4": 127.8, "ωB97M(2)": 199.6, "CCSD(T)": 151.6}, {"member": "Fe(CO)4(NCMe) (L = NCMe, acetonitrile)", "note": "It's within the check. ωB97M-V's reaction energy is 46 kJ/mol below CCSD(T)'s 139 (both electronic), so the main value is unsure. The methods disagree on the spin of Fe(CO)4: the singlet is lower in ωB97M(2). Every value is for the triplet. CCSD(T) is unsure for Fe(CO)4, whose T1 diagnostic is 0.046. Its own record has more doubts.", "ωB97M-V": 83.3, "PBE0-D3(BJ)": 92.3, "r²SCAN-D4": 111.4, "ωB97M(2)": 179.2, "CCSD(T)": 129.3}, {"member": "Fe(CO)4(OH2) (L = OH2, aqua)", "note": "It's within the check. ωB97M-V's reaction energy is 33 kJ/mol below CCSD(T)'s 80 (both electronic), so the main value is unsure. The methods disagree on the spin of Fe(CO)4: the singlet is lower in ωB97M(2). Every value is for the triplet. CCSD(T) is unsure for Fe(CO)4, whose T1 diagnostic is 0.046. Its own record has more doubts.", "ωB97M-V": 36.4, "PBE0-D3(BJ)": 31.3, "r²SCAN-D4": 51.3, "ωB97M(2)": 106.6, "CCSD(T)": 69.6}, {"member": "Fe(CO)4(thf) (L = thf, tetrahydrofuran)", "note": "It's within the check. ωB97M-V's reaction energy is 41 kJ/mol below CCSD(T)'s 116 (both electronic), so the main value is unsure. The methods disagree on the spin of Fe(CO)4: the singlet is lower in ωB97M(2). Every value is for the triplet. CCSD(T) is unsure for Fe(CO)4, whose T1 diagnostic is 0.046. Its own record has more doubts.", "ωB97M-V": 65.5, "PBE0-D3(BJ)": 58.5, "r²SCAN-D4": 79.9, "ωB97M(2)": 143.4, "CCSD(T)": 106.6}, {"member": "Fe(CO)4(SMe2) (L = SMe2, dimethyl sulfide)", "note": "It's within the check. ωB97M-V's reaction energy is 50 kJ/mol below CCSD(T)'s 166 (both electronic), so the main value is unsure. The methods disagree on the spin of Fe(CO)4: the singlet is lower in ωB97M(2). Every value is for the triplet. CCSD(T) is unsure for Fe(CO)4, whose T1 diagnostic is 0.046. Its own record has more doubts.", "ωB97M-V": 106.0, "PBE0-D3(BJ)": 117.3, "r²SCAN-D4": 138.1, "ωB97M(2)": 220.3, "CCSD(T)": 155.9}], "agreement": {"margin": 4.0, "all methods": {"on_each_member's_sign": {"agree": 17, "disagree": 0}, "on_each_pair's_order": {"agree": 124, "disagree": 1, "too_close_to_tell": 11}}, "PBE0-D3(BJ) against ωB97M-V": {"on_each_member's_sign": {"agree": 17, "disagree": 0}, "on_each_pair's_order": {"agree": 124, "disagree": 1, "too_close_to_tell": 11}, "mean_difference": 8.76, "mean_absolute_difference_as_percent_of_the_mean_size": 9.6, "mean_absolute_difference_in_changes_between_members_as_percent_of_their_mean_size": 22.3}, "r²SCAN-D4 against ωB97M-V": {"on_each_member's_sign": {"agree": 17, "disagree": 0}, "on_each_pair's_order": {"agree": 124, "disagree": 1, "too_close_to_tell": 11}, "mean_difference": 29.4, "mean_absolute_difference_as_percent_of_the_mean_size": 26.7, "mean_absolute_difference_in_changes_between_members_as_percent_of_their_mean_size": 23.7}, "ωB97M(2) against ωB97M-V": {"on_each_member's_sign": {"agree": 17, "disagree": 0}, "on_each_pair's_order": {"agree": 125, "disagree": 0, "too_close_to_tell": 11}, "mean_difference": 108.0, "mean_absolute_difference_as_percent_of_the_mean_size": 98.0, "mean_absolute_difference_in_changes_between_members_as_percent_of_their_mean_size": 46.9}, "CCSD(T) against ωB97M-V": {"on_each_member's_sign": {"agree": 17, "disagree": 0}, "on_each_pair's_order": {"agree": 126, "disagree": 0, "too_close_to_tell": 10}, "mean_difference": 49.7, "mean_absolute_difference_as_percent_of_the_mean_size": 45.2, "mean_absolute_difference_in_changes_between_members_as_percent_of_their_mean_size": 15.6}}}, {"quantity": "the length of the bond that breaks, in Å", "methods_and_checks": ["Relaxed in PBE0-D3(BJ), in the DFT code. On 33 measured gas-phase bond lengths, PBE0-D3(BJ) is off by a mean of 0.009 Å (0.5%), and passes the marks that were set beforehand."], "members": [{"member": "Fe(CO)5 (L = CO, carbonyl)", "PBE0-D3(BJ)": 1.794}, {"member": "Fe(CO)4(N2) (L = N2, dinitrogen)", "PBE0-D3(BJ)": 1.877}, {"member": "Fe(CO)4(CNMe) (L = CNMe, methyl isocyanide)", "PBE0-D3(BJ)": 1.844}, {"member": "Fe(CO)4(PF3) (L = PF3, trifluorophosphine)", "PBE0-D3(BJ)": 2.08}, {"member": "Fe(CO)4(PH3) (L = PH3, phosphine)", "PBE0-D3(BJ)": 2.198}, {"member": "Fe(CO)4(PMe3) (L = PMe3, trimethylphosphine)", "PBE0-D3(BJ)": 2.209}, {"member": "Fe(CO)4(PEt3) (L = PEt3, triethylphosphine)", "PBE0-D3(BJ)": 2.224}, {"member": "Fe(CO)4(NH3) (L = NH3, ammine)", "PBE0-D3(BJ)": 2.068}, {"member": "Fe(CO)4(NMe3) (L = NMe3, trimethylamine)", "PBE0-D3(BJ)": 2.119}, {"member": "Fe(CO)4(py) (L = py, pyridine)", "PBE0-D3(BJ)": 2.042}, {"member": "Fe(CO)4(NCMe) (L = NCMe, acetonitrile)", "PBE0-D3(BJ)": 1.922}, {"member": "Fe(CO)4(OH2) (L = OH2, aqua)", "PBE0-D3(BJ)": 2.102}, {"member": "Fe(CO)4(thf) (L = thf, tetrahydrofuran)", "PBE0-D3(BJ)": 2.063}, {"member": "Fe(CO)4(SMe2) (L = SMe2, dimethyl sulfide)", "PBE0-D3(BJ)": 2.276}]}]}